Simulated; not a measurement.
{"formula": "CrCuAl2", "space_group": "P4/mmm", "property": "relaxed structure and formation energy", "method": {"name": "r²SCAN", "program": "dft", "known_error": "On magnetic metals in our tests, it missed measured formation enthalpies by 0.08 eV per atom and volumes by 2% on average. Its competing phases and elements may have used any of our builds. Put on one zero, their energies agreed within 0.13 meV per atom in nine of ten, but about one magnetic run in fifty ended in another state."}, "notes": ["A learned potential took the relaxation's first steps, and DFT finished it. No distortion of lower symmetry was looked for, except any that an order of spins or orbitals brings, so the crystal may be unstable against one.", "The hull is built from a list of measured and predicted phases of these elements, in the same method. Most of those were relaxed by a learned potential and then loosely by DFT, which in a few left the potential's cell as it was.", "In our tests the cohesive energies of 22 transition metals missed by 0.4 eV per atom on average, and a compound carries its elements' errors in proportion.", "The states at the Fermi level are averaged over about 0.1 eV.", "The formation energy is relative to antiferromagnetic bcc Cr, fcc Cu and fcc Al.", "Our list of phases has no other structure of this formula, so none was compared.", "r²SCAN puts the magnetic metals Cr, Fe and Co too low in energy beside many of their compounds, so one that has been made can seem unstable, most of all where that element is among its competing phases. In our tests, the formation energies of CoSb, Co₂P, Zr₂Co, HfCo₂, FeGe, FeSi and Cr₃Si lay about 0.1 to 0.2 eV per atom above measured ones, but those of Pt's alloys with Cr or Fe (CrPt₃, FePt, FePt₃ and Fe₃Pt) lay about as far below.", "r²SCAN can give a metal moments that are too large, or that the real one lacks, and can choose the wrong order."], "caution": "Some of these results are doubtful; see the notes after them.", "values": {"formation_energy_eV_per_atom": -0.179, "energy_above_hull_meV_per_atom": 55, "cohesive_energy_eV_per_atom": 3.82, "band_gap_eV": 0.0, "states_at_fermi_level_per_eV_per_atom": 0.46, "unenhanced_sommerfeld_coefficient_mJ_per_K2_per_mol_of_atoms": 1.08, "density_g_per_cm3": 5.19, "volume_Å3_per_atom": 13.56, "magnetic_order": "antiferromagnetic", "kind_of_order_is_decided_in_this_method": true, "net_moment_μB_per_formula_unit": 0.0, "dimensions_of_bonding": 3, "is_polar": false, "nearest_neighbours_Å": {"Cr–Al": 2.61, "Cu–Al": 2.61}, "neighbours": {"Cr": "8 Al at 2.61 Å and 4 Cu at 2.87 Å", "Cu": "8 Al at 2.61 Å and 4 Cr at 2.87 Å", "Al": "4 Cr at 2.61 Å, 4 Cu at 2.61 Å and 4 Al at 2.87 Å"}, "shortest_distances_of_other_pairs_Å": {"Cr–Cr": 3.3, "Cu–Cu": 3.3}, "lowest_mixture_of_other_formulas": [{"formula": "CrAl", "space_group": "Pm-3m", "share_of_atoms": 0.5, "formation_energy_eV_per_atom": -0.232, "structure_is_by_analogy": true}, {"formula": "CuAl", "space_group": "C2/m", "share_of_atoms": 0.5, "formation_energy_eV_per_atom": -0.238, "structure_is_from": "the Materials Project"}], "energy_above_that_mixture_meV_per_atom": 55}, "structure": {"cell": {"a": 4.058, "c": 3.295}, "sites": [["Cr", "1a", 0, 0, 0], ["Cu", "1c", 0.5, 0.5, 0], ["Al", "2e", 0, 0.5, 0.5]], "relaxed_in": "r²SCAN", "before_relaxation": {"source": "a calculated one from the Alexandria database", "space_group": "Cmmm", "cell": {"a": 5.604, "b": 6.949, "c": 2.724}, "sites": [["Cr", "2a", 0, 0, 0], ["Cu", "2b", 0.5, 0, 0], ["Al", "4f", 0.25, 0.25, 0.5]]}}, "notes_on_the_results": {"notes": ["The crystal's relaxation moved far from the starting structure.", "The crystal's relaxation began in space group Cmmm with 4 atoms in the primitive cell, and ended within 0.03 Å of the higher symmetry of space group P4/mmm."]}, "run_times": {"relaxation_and_ground_state": ["The learned potential PET-OMat, first guess at the structure, which DFT may not use (4 atoms): 8 s on 4 vCPUs (AMD EPYC).", "r²SCAN single point, 22 runs: from 7 s (4 atoms, 800 k-points, light settings) to 34 s (16 atoms, 196 k-points, spin-polarised, light settings) on 4 vCPUs (Intel Xeon), summing to 6.5 min.", "r²SCAN single point, 5 runs (spin-polarised, light settings): from 6 s (16 atoms, 200 k-points) to 21 s (16 atoms, 250 k-points) on 16 vCPUs, summing to 62 s.", "r²SCAN relaxation, 8 runs (spin-polarised): from 12 s (4 atoms, 700 k-points, 7 steps) to 42 s (4 atoms, 3,840 k-points, 6 steps) on 16 vCPUs (Intel Xeon), summing to 2.8 min.", "r²SCAN single point with band energies (8 atoms, 810 k-points, bands at 193 k-points, spin-polarised): 9 s on 16 vCPUs (Intel Xeon).", "Together these used 90 vCPU-minutes."]}}